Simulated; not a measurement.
{"formula": "MgPd2Au5", "space_group": "Pbam", "property": "Mössbauer parameters", "of": {"nucleus": "197Au"}, "method": {"name": "r²SCAN", "program": "dft", "known_error": "Those of linear gold(I) were 11 to 38% too small, and those of square-planar gold(III) up to 1.9 mm/s off, most of all where the measured one is near zero."}, "notes": ["Spin–orbit coupling is left out, which can move the gradients at and beside Au. In our tests it moved some heavy elements' by next to nothing, and Bi's in Bi₂Se₃ by over half.", "Where the asymmetry is near 1, the signs and Vzz's axis say little."], "values": {"sites": {"Au1": {"isomer_shift_mm_per_s": null, "quadrupole_splitting_mm_per_s": 1.35, "Vzz_1e21_V_per_m2": 11.7, "asymmetry": 0.72, "Vzz_axis": "at 71° to its shortest bond (to Pd)"}, "Au2": {"isomer_shift_mm_per_s": null, "quadrupole_splitting_mm_per_s": 0.79, "Vzz_1e21_V_per_m2": 7.44, "asymmetry": 0.05, "Vzz_axis": "at 18° to its shortest bond (to Mg)"}, "Au3": {"isomer_shift_mm_per_s": null, "quadrupole_splitting_mm_per_s": -1.0, "Vzz_1e21_V_per_m2": -8.3, "asymmetry": 0.92, "Vzz_axis": "at 43° to its shortest bond (to Pd)"}}}, "structure": {"cell": {"a": 5.74, "b": 11.488, "c": 4.046}, "sites": [["Mg", "2a", 0, 0, 0], ["Pd", "4h", 0.2507, 0.123, 0.5], ["Au", "2c", 0, 0.5, 0], ["Au", "4g", 0.0029, 0.2451, 0], ["Au", "4h", 0.2473, 0.877, 0.5]], "relaxed_in": "r²SCAN", "starting_structure": "a calculated one from the Open Quantum Materials Database"}, "ground_state": {"method": "r²SCAN", "program": "dft", "energy_above_hull_meV_per_atom": 0, "magnetic_order": "none"}, "notes_on_the_results": {"notes": ["The parameters are for atoms at rest. Velocities are for the γ ray of 77.3 keV. The splitting has the sign of eQVzz, for the ground level's tabulated quadrupole moment Q of +547 mb (Stone, IAEA, INDC(NDS)-0833, 2021). A site's number counts its element's sites in the structure's order.", "At Au1 the isomer shift comes out as +1.10 mm/s.", "At Au2 the isomer shift comes out as +0.48 mm/s.", "At Au3 the isomer shift comes out as +0.85 mm/s.", "By Löwdin's projections in the DFT code, Au1's d orbitals hold 9.78 electrons, and dxy + dx²−y² − (dxz + dyz)/2 − dz² is 0.00, with z along the axis of Vzz; Au2's d orbitals hold 9.78 electrons, and dxy + dx²−y² − (dxz + dyz)/2 − dz² is 0.00, with z along the axis of Vzz; Au3's d orbitals hold 9.78 electrons, and dxy + dx²−y² − (dxz + dyz)/2 − dz² is +0.01, with z along the axis of Vzz. These counts move charge from anions to cations, so they compare only between sites with like neighbours, and to about 0.03 electron. A positive imbalance makes Vzz more positive, but uneven p orbitals, which aren't counted, often outweigh it.", "The isomer shift is against a source in Pt, from the density at the nucleus by a straight line that is fitted to the measured shifts of 12 sites. It misses those by nearly a fifth of their range, so the shift isn't given as a value."]}, "run_times": {"this_property": ["r²SCAN single point with electric field gradients (16 atoms, 704 k-points): 3.9 min on 4 vCPUs (Intel Xeon).", "r²SCAN single point with electric field gradients on a coarser k-mesh as a check (16 atoms, 324 k-points): 1.9 min on 4 vCPUs (Intel Xeon).", "r²SCAN single point (16 atoms, 324 k-points): 35 s on 16 vCPUs (Intel Xeon).", "Together these used 32 vCPU-minutes."]}}